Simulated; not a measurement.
{"property": "core-level binding energies and their shifts (XPS)", "surface": "β-Si₃N₄(10-10) with 4.5 NH₂ and 4.5 NH per nm²", "species": "What this step leaves on the surface.", "step": "First ligand exchange, on β-Si₃N₄(10-10) with 4.5 NH₂ and 4.5 NH per nm²: HfCl₄ binds at N–H and loses Cl as HCl", "equation": "N–H* + HfCl₄ → N–HfCl₃* + HCl", "notation": "A star marks what is bound to the surface.", "molecules": ["HfCl₄, hafnium tetrachloride", "HCl, hydrogen chloride"], "structure_from": "r²SCAN+rVV10 in our DFT code relaxed it, after a search with a learned potential. In that functional the step's energy is -0.70 eV, where a negative one is downhill. That doesn't show that the step occurs, and the product may have lower forms.", "series": ["Core levels after a step on several surfaces: HfCl₄ binds at X–H and loses Cl as HCl, changing the surface", "Core levels after a step on β-Si₃N₄(10-10) with 4.5 NH₂ and 4.5 NH per nm²: MCl₄ binds at N–H and loses Cl as HCl, changing the central atom M", "Core levels after a step on β-Si₃N₄(10-10) with 4.5 NH₂ and 4.5 NH per nm²: HfL₄ binds at N–H and loses L as HL, changing the ligand L"], "slab": "The slab was cut from the bulk crystal, with six planes of Si. Its lowest layers are held at the bulk's places, and their cut bonds are capped with H. Its top was annealed with the learned potential PET-MAD-S 1.6, and r²SCAN+rVV10 then chose among several forms. Here its cell has 36 Si, 54 N, 29 H, Hf and 3 Cl in all, on 1.32 nm², which makes 0.76 of the added species per nm².", "definition": "A binding energy is the energy that takes one electron out of that atom's core shell, with the other electrons relaxed and the nuclei held, as in the main line of an X-ray photoelectron spectrum (XPS). It counts from the clean face's vacuum level, with the substrate's own lines held where they are on the clean face, as spectra are aligned in practice. A measured spectrum counts from the sample's Fermi level, and so lies several eV lower, so it's the distances between the lines here, the substrate's included, that compare with one. A shift is this line less the other, so that a positive one is a higher binding energy. Its initial-state part is the change in the depth of the shell's Kohn–Sham level without a hole, and its final-state part is the rest, which is negative where the hole is better screened. Satellites, multiplets and vibrations are left out.", "method": "Plane-wave PAW DFT in VASP 6.6.1, in r²SCAN, HSE06 and PBEsol, all on that one structure, with a cutoff of 450 eV, real-space projectors, Gaussian smearing of 0.05 eV, the Γ point, and the Coulomb kernel cut off across the vacuum. The PAW files are Si_GW, N_GW, H, Hf_sv_GW and Cl_GW. Each energy is the difference of two self-consistent total energies, with and without the hole (ΔSCF). The hole is spherical and has no spin, and the rest of the core is frozen. The runs have no spin. The electron leaves the slab. Our own classical correction turns the thin slab, with a hole in every cell, into a thick solid with one hole. It treats the hole as a charge in a layered dielectric (after Komsa and Pasquarello, Phys. Rev. Lett. 110, 095505, 2013), whose permittivity is the slab's own answer to a field in r²SCAN. With a hole the bands' fillings are held, with few or no empty bands, so VASP's warnings of too few bands and of their order are expected. The energy is minimised until a step gains under 3 meV, or for at most 16 steps (twice, if those still gain over 30), in PBEsol from the ground state's orbitals, and then in each other functional from the last one's. That aims at the state which grows out of the ground state, though where the hole pulls an empty level down, electrons can drift into it. Charges are Bader's, from critic2, and count the hole's own. They're only a rough guide to a shift, since a hole makes its atom's basin swell, and the border between two atoms of one element moves easily. So a species' gain of Bader electrons overstates what the hole draws from the slab, most of all where its atom is bonded to the surface. A bond here is a distance within about 0.4 Å of the sum of two covalent radii.", "scale": "The calculation gives only differences, so each functional is made to match one measured line of each element, which no shift depends on: Hf 4f7/2 at 14.2 eV from the Fermi level in hafnium (as given by the X-Ray Data Booklet), with HSE06 made to match r²SCAN on HfCl4 gas instead; Cl 2p3/2 at 207.39 eV in HCl gas (as given by Beach, 1985); N 1s at 405.52 eV in NH3 gas (as given by Jana and Herbert, 2023); Si 2p3/2 at 107.1 eV in SiH4 gas (our estimate from the 107.3 eV that Ozaki et al., 2016 give for Si 2p, which we take for the doublet's centre). ", "known_errors": "Our lab check was on OH, water and small molecules on oxides, half of them on TiO₂. r²SCAN missed 14 measured shifts between two lines of one element in one sample by 0.30 eV on average, or 11% of their mean size (HSE06 by 0.31 eV and PBEsol by 0.29 eV), and by 1.1 at most, and had the right sign in 14 of the 14 of 0.2 eV or more. It missed 4 distances between lines of unlike elements by 0.34 eV on average, or 0.16% (HSE06 by 0.26 eV and PBEsol by 0.53 eV), and by 0.5 at most. That met our own marks. It had no case like this one, with such a species on this sort of substrate, so these values' errors may be larger. A transition metal's own line in a compound is less sure: r²SCAN missed 6 measured shifts of Ti, Cr, Fe and Co between gases by 0.45 eV on average, or 18% (HSE06 by 0.30 eV). The scale of Hf is set in a metallic crystal, and carries over to other materials less well. On such scales r²SCAN's binding energies of gases were off from measurements by -0.1 to +0.1 eV for Sn, -1.2 to -0.3 eV for Ti, -1.1 to -0.3 eV for Cr, +0.3 to +0.4 eV for Fe and +0.2 to +0.9 eV for Co (at most 0.3%), and no other element was tested. A distance between such a line and another element's has that error too, and shifts between like compounds should be surer. On the molecules by which we chose the PAW files, r²SCAN's shifts differed on average from those of all-electron PySCF, whose whole core relaxes, by 0.04 eV for Hf (2%; 3 molecules; 0.25 eV in the final-state part alone), 0.09 eV for Cl (3%; 7 molecules; 0.03 eV in the final-state part alone), 0.04 eV for N (1%; 8 molecules; 0.02 eV in the final-state part alone) and 0.18 eV for Si (7%; 6 molecules; 0.11 eV in the final-state part alone). In tests on a few insulators and semiconductors, a line moved by 0.03 eV on average and 0.16 at most with the holes twice as far apart, at the same coverage (21 holes, in PBEsol); by 0.03 eV on average and 0.10 at most with a thicker slab (9 holes, in PBEsol); by 0.01 eV on average and 0.08 at most with a finer k-mesh (15 holes, in PBEsol); by 0.03 eV on average and 0.13 at most with a cutoff of 600 eV and exact projectors (9 holes, in r²SCAN). Between our thin slabs of one compound, the distance of the substrate's own lines from each other varies by up to about 0.4 eV (0.7 in SrTiO₃). No shift of a surface species from a free molecule was checked against measurements, and such a one also has the error of the face's vacuum level. The lines are for this coverage, and include the field of the species in the other cells. In three PBEsol tests outside metals, a quarter of the coverage moved a line by 0.14 to 0.37 eV, or 14 to 27% of the species' change to the vacuum level. A line also depends on its structure: bonds 0.02 Å shorter moved one molecule's Hf 4f by 0.22 eV.", "substrate": {"about": "Its own lines are of a hole on one atom near the clean slab's middle, which is only 4 Å under its outermost atoms, moved by their initial-state shifts to the mean of that element's atoms there.", "binding_energy_eV": {"Si 2p3/2": {"r²SCAN": 105.57, "HSE06": 105.59, "PBEsol": 105.45}, "N 1s": {"r²SCAN": 401.35, "HSE06": 401.4, "PBEsol": 401.47}}, "electronic_permittivity_in_the_slab's_middle_in_r²SCAN": 3.7, "change_of_the_vacuum_level_from_the_clean_face's_in_r²SCAN_eV": 0.78}, "lines": [{"line": "Hf 4f7/2", "atom": "Hf1", "which_is": "Hf in Cl3Hf, bonded to 3 Cl, and to 2 N of the surface", "atoms_like_it_with_itself": 1, "bond_lengths_ang": {"Cl": [2.32, 2.43, 2.46], "surface N": [2.01, 2.25]}, "height_over_the_clean_face's_outermost_heavy_atom_ang": 1.0, "doubt": "Its energy was slow to settle, probably as electrons drifted into a level that the hole pulls down. So every functional's value may include some or all of that transfer, and a measured line may be split, or lie higher. ", "binding_energy_eV": {"r²SCAN": 21.16, "HSE06": 21.17, "PBEsol": 20.75}, "shifts": [{"from": "free HfCl4's Hf bonded to 4 Cl", "eV": {"r²SCAN": -3.11, "HSE06": -3.1, "PBEsol": -3.13}, "initial-state_part_in_r²SCAN_eV": -1.92, "final-state_part_in_r²SCAN_eV": -1.19}], "in_r²SCAN": {"bader_charge_without_and_with_the_hole_e": [2.4, 2.4], "species'_gain_of_bader_electrons_with_the_hole": 0.49, "correction_for_the_hole's_images_already_included_eV": 2.43}}, {"line": "Cl 2p3/2", "atom": "Cl2", "which_is": "Cl in Cl3Hf, bonded to Hf", "atoms_like_it_with_itself": 2, "bond_lengths_ang": {"Hf": [2.46]}, "hydrogen_bonds": ["accepted from N, 2.35 Å from the H"], "height_over_the_clean_face's_outermost_heavy_atom_ang": 0.7, "binding_energy_eV": {"r²SCAN": 203.0, "HSE06": 202.99, "PBEsol": 203.01}, "shifts": [{"from": "free HfCl4's Cl bonded to Hf", "eV": {"r²SCAN": -3.13, "HSE06": -3.16, "PBEsol": -3.13}, "initial-state_part_in_r²SCAN_eV": -2.03, "final-state_part_in_r²SCAN_eV": -1.1}], "in_r²SCAN": {"bader_charge_without_and_with_the_hole_e": [-0.71, 0.04], "species'_gain_of_bader_electrons_with_the_hole": 0.2, "range_of_the_like_atoms'_initial-state_shifts_from_this_one_eV": [0.0, 0.09], "correction_for_the_hole's_images_already_included_eV": 2.42}}, {"line": "Cl 2p3/2", "atom": "Cl3", "which_is": "Cl in Cl3Hf, bonded to Hf", "atoms_like_it_with_itself": 1, "bond_lengths_ang": {"Hf": [2.32]}, "height_over_the_clean_face's_outermost_heavy_atom_ang": 3.2, "binding_energy_eV": {"r²SCAN": 203.79, "HSE06": 203.8, "PBEsol": 203.78}, "shifts": [{"from": "free HfCl4's Cl bonded to Hf", "eV": {"r²SCAN": -2.34, "HSE06": -2.35, "PBEsol": -2.36}, "initial-state_part_in_r²SCAN_eV": -1.46, "final-state_part_in_r²SCAN_eV": -0.88}], "in_r²SCAN": {"bader_charge_without_and_with_the_hole_e": [-0.61, 0.11], "species'_gain_of_bader_electrons_with_the_hole": 0.21, "correction_for_the_hole's_images_already_included_eV": 2.67}}, {"line": "N 1s", "atom": "N4", "which_is": "surface N bonded to 2 H and Si, and to Hf of the species", "atoms_like_it_with_itself": 1, "bond_lengths_ang": {"H": [1.02, 1.04], "Si": [1.8], "species Hf": [2.25]}, "hydrogen_bonds": ["donated to N, 1.82 Å from the H"], "height_over_the_clean_face's_outermost_heavy_atom_ang": 0.0, "binding_energy_eV": {"r²SCAN": 403.09, "HSE06": 403.14, "PBEsol": 403.07}, "shifts": [{"from": "the substrate's own line", "eV": {"r²SCAN": 1.74, "HSE06": 1.73, "PBEsol": 1.6}, "initial-state_part_in_r²SCAN_eV": 1.15, "final-state_part_in_r²SCAN_eV": 0.59}], "in_r²SCAN": {"bader_charge_without_and_with_the_hole_e": [-1.68, -1.47], "correction_for_the_hole's_images_already_included_eV": 2.31}}, {"line": "N 1s", "atom": "N5", "which_is": "surface N bonded to H and Si, and to Hf of the species", "atoms_like_it_with_itself": 1, "bond_lengths_ang": {"H": [1.02], "Si": [1.71], "species Hf": [2.01]}, "hydrogen_bonds": ["donated to N, 2.12 Å from the H"], "height_over_the_clean_face's_outermost_heavy_atom_ang": 0.0, "binding_energy_eV": {"r²SCAN": 401.07, "HSE06": 401.1, "PBEsol": 401.19}, "shifts": [{"from": "the substrate's own line", "eV": {"r²SCAN": -0.28, "HSE06": -0.3, "PBEsol": -0.28}, "initial-state_part_in_r²SCAN_eV": -0.37, "final-state_part_in_r²SCAN_eV": 0.09}], "in_r²SCAN": {"bader_charge_without_and_with_the_hole_e": [-1.78, -1.46], "correction_for_the_hole's_images_already_included_eV": 2.35}}], "agreement_of_the_functionals": {"shifts_whose_sign_they_agree_on": 5, "shifts_whose_sign_they_disagree_on": 0, "their_mean_span": "0.05 eV, or 2% of the shifts' mean size"}, "clean_face's_top_atoms'_binding_energies_in_r²SCAN_eV": ["N bonded to 2 H and Si, 0.0 Å deep: 402.44", "N bonded to H and 2 Si, 2.2 Å deep: 401.51", "N bonded to 3 Si, 2.4 Å deep: 401.51"], "structure": {"about": "In Å, with z along the outward normal. The atoms with lines are numbered, and the rest of the species and the slab's nearest atoms follow.", "cell_ang": [[11.558, 0.0, 0.0], [-1.572, 11.451, 0.0], [0.0, 0.0, 22.0]], "atoms": ["Hf1 0.00 0.00 0.00", "Cl2 2.45 -0.07 -0.21", "Cl3 -0.52 -0.57 2.19", "N4 0.21 -2.04 -0.93", "N5 -1.77 -0.13 -0.94", "Cl 0.12 2.43 -0.04", "H -2.66 0.09 -0.49", "H -0.67 -2.50 -0.74", "H 0.96 -2.69 -0.62", "Si -1.81 0.05 -2.64", "Si 0.38 -1.87 -2.71", "H 3.62 -0.12 -2.25", "H -0.40 3.39 -2.28", "N -0.14 -0.26 -3.05", "H 1.70 1.62 -2.25", "H -3.25 2.16 -0.44", "N 2.42 -3.75 -0.92", "N -0.67 -3.04 -3.40", "N 2.02 -2.20 -3.12", "N -2.85 -1.12 -3.39", "N -2.36 1.61 -3.13", "N -3.99 1.67 -0.94", "H 2.98 -3.02 -0.50", "H 2.48 4.63 -0.69", "N 3.83 -0.11 -3.24", "Si 2.58 -3.76 -2.65", "Si -3.98 1.95 -2.64", "N -0.56 3.71 -3.23"]}, "run_times": ["the ground state of a slab in VASP, in PBEsol and then r²SCAN and then HSE06, with its answer to a field (123 atoms): 1,144 s on 16 vCPUs (AMD EPYC).", "a core hole of a slab in VASP, in PBEsol and then r²SCAN and then HSE06, 5 runs (123 atoms): 476 to 792 s each on 16 vCPUs (AMD EPYC, Intel Xeon)."]}